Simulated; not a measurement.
{"formula": "ScTi2O5", "space_group": "Cc", "property": "electronic permittivity and Born charges", "method": {"name": "HSE06 perturbation theory, with the ions held, on the structure from r²SCAN+U (U = 1.4 eV on Ti), in its magnetic order", "program": "dft", "known_error": "In our tests of HSE06 on 15 magnetic insulators, beside four in which it gave no value or didn't finish, the electronic permittivity was typically 6% from the measured one, and no crystal's mean error was much over 10%, except in two compounds of Eu, whose values were 20 and 51% too high."}, "notes": ["The indices and the reflectance, at normal incidence, hold well below the gap and above the vibrations, and the polarisability is by Clausius and Mossotti's relation. A single permittivity is a mean over directions, and the single index and the reflectance follow from the mean electronic permittivity. The principal indices are listed lowest first, and the birefringence is their spread.", "Tensors have x along a and y in the plane of a and b, and a Born tensor is that of the atom at its site's listed position, with a row for each direction of the field. An element's sites are numbered in the structure's order.", "The structure's stability wasn't tested in HSE06.", "The remaining notes are on the crystal's structure and ground state.", "r²SCAN+U can choose the wrong magnetic order, or give one to a crystal that really has none.", "A U can give moments to a compound with one d electron that really has none, as it does the metal SrVO₃, and VO₂, whose ions really pair.", "With a U, an order of the d orbitals can distort a crystal far more than it really does."], "caution": "Some of these results are doubtful; see the notes after them.", "structure": {"cell": {"a": 10.246, "b": 5.257, "c": 7.182, "beta": 111.27}, "sites": [["Sc", "4a", 0, 0.0037, 0], ["Ti", "4a", 0.1308, 0.4928, 0.2175], ["Ti", "4a", 0.3664, 0.0014, 0.7769], ["O", "4a", 0.0739, 0.3414, 0.9331], ["O", "4a", 0.1972, 0.1568, 0.6645], ["O", "4a", 0.3073, 0.3276, 0.3299], ["O", "4a", 0.4158, 0.1449, 0.0501], ["O", "4a", 0.493, 0.2875, 0.7489]], "relaxed_in": "r²SCAN+U (U = 1.4 eV on Ti)", "starting_structure": "a calculated one from the Alexandria database"}, "values": {"electronic_permittivity": 5.29, "refractive_index": 2.3, "principal_refractive_indices": [2.216, 2.328, 2.351], "birefringence": 0.135, "reflectance_below_the_gap": 0.155, "electronic_polarisability_Å3_per_formula_unit": 12.7, "electronic_permittivity_tensor": [[5.41, 0, 0.06], [0, 5.53, 0], [0.06, 0, 4.92]], "born_charges_e": [{"site": "Sc", "mean": 4.15, "tensor": [[3.61, -0.26, 0.26], [-0.04, 4.91, 0.51], [0.36, -0.04, 3.94]]}, {"site": "Ti1", "mean": 3.62, "tensor": [[4.15, -0.76, 0.37], [-0.69, 3.37, -0.29], [0.22, -0.08, 3.34]]}, {"site": "Ti2", "mean": 5.14, "tensor": [[5.25, 0.1, 0.02], [0.2, 5.11, -0.3], [0.02, 0.34, 5.06]]}, {"site": "O1", "mean": -2.54, "tensor": [[-2.32, -0.25, 0.04], [-0.11, -2.38, 0.28], [0.2, 0.47, -2.92]]}, {"site": "O2", "mean": -2.34, "tensor": [[-3.14, 0.54, -1.29], [0.73, -2.12, 0.18], [-1.13, 0.05, -1.75]]}, {"site": "O3", "mean": -2.72, "tensor": [[-2.8, 0.94, -0.7], [1.5, -3.63, -0.01], [-0.85, -0.12, -1.71]]}, {"site": "O4", "mean": -2.7, "tensor": [[-2.18, -0.53, 0.65], [-0.54, -2.32, 0.32], [0.6, 0.13, -3.58]]}, {"site": "O5", "mean": -2.62, "tensor": [[-2.57, -0.43, 0.64], [-0.13, -2.93, -0.29], [0.58, -0.04, -2.37]]}]}, "ground_state": {"method": "r²SCAN+U", "program": "dft", "energy_above_hull_meV_per_atom": 18, "magnetic_order": "ferromagnetic"}, "notes_on_the_results": {"notes": ["Where the gap without exact exchange is narrow or closed, as it is here, HSE06's electronic permittivity can be far off.", "The remaining notes are on the crystal's structure and ground state.", "The crystal's relaxation began in space group C2/c with 16 atoms in the primitive cell, and didn't keep that symmetry."]}, "run_times": {"this_property": ["HSE06 single point (16 atoms, 48 k-points, spin-polarised): 3.8 min on 16 vCPUs (AMD EPYC).", "HSE06 DFPT permittivity and Born charges with their ground state (16 atoms, 48 k-points, 144-point k-mesh for the field's response in a reduced basis, 18-point k-mesh for the exact exchange in that response, spin-polarised): 65 min on 32 vCPUs (AMD EPYC).", "Together these used 36 vCPU-hours."]}}